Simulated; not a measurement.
{"formula": "Co4AuAl5", "space_group": "P4/mmm", "property": "altermagnetism and spin splitting", "method": {"name": "r²SCAN", "program": "dft", "known_error": "Its classing of a given order agreed with a second analysis for all 137 antiferromagnets in our tests, so it is as sure as the calculated order and structure."}, "notes": ["In the calculated order, spins are parallel out to 2.83 Å, and opposed in half of the Co1–Co1 pairs at 2.85 Å and in half of the Co2–Co2 pairs at 2.85 Å. An element's sites are numbered as they come in the structure. The real crystal's pattern can be another.", "The values leave out spin–orbit coupling.", "The remaining notes are on the crystal's structure and ground state.", "r²SCAN puts the magnetic metals Cr, Fe and Co too low in energy beside many of their compounds, so one that has been made can seem unstable, most of all where that element is among its competing phases.", "r²SCAN can give a metal moments that are too large, or that the real one lacks, and can choose the wrong order."], "caution": "The crystal's structure or ground state is in some doubt; see the notes after the results.", "structure": {"cell": {"a": 2.851, "c": 15.186}, "sites": [["Co", "2g", 0, 0, 0.2186], ["Co", "2g", 0, 0, 0.407], ["Au", "1a", 0, 0, 0], ["Al", "1d", 0.5, 0.5, 0.5], ["Al", "2h", 0.5, 0.5, 0.1281], ["Al", "2h", 0.5, 0.5, 0.3142]], "relaxed_in": "r²SCAN", "starting_structure": "a calculated one from the Alexandria database"}, "values": {"is_altermagnet": false, "largest_spin_moment_within_a_sphere_μB": 0.75}, "ground_state": {"method": "r²SCAN", "program": "dft", "energy_above_hull_meV_per_atom": 36, "magnetic_order": "antiferromagnetic"}, "notes_on_the_results": {"notes": ["It isn't an altermagnet, since a translation takes one spin's atoms to the other's, which makes the two spins' bands the same at every k-point. None of the orders that were searched is one.", "The remaining notes are on the crystal's structure and ground state.", "In its magnetic order, a distortion strains the crystal by up to 1.0%, which is averaged out in the structure that is given."]}}